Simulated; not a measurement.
{"formula": "Sc10Si3Sb3", "space_group": "P-62m", "property": "electric field gradients and quadrupole couplings", "method": {"name": "r²SCAN", "program": "dft", "known_error": "In our tests on 74 crystals, 83 quadrupole couplings of various elements lay typically 10% from the measured ones, and within 25% four times in five, though small ones can be far off."}, "notes": ["The gradients are for atoms at rest. Vzz is the tensor's principal value of largest size. A coupling is the size of eQVzz/h, for the isotope's tabulated quadrupole moment Q (Stone, IAEA, INDC(NDS)-0833, 2021). A site's number counts its element's sites in the structure's order.", "Spin–orbit coupling is left out, which can move the gradients at and beside Sb. In our tests it moved some heavy elements' by next to nothing, and Bi's in Bi₂Se₃ by over half."], "caution": "Some of these results are doubtful; see the notes after them.", "structure": {"cell": {"a": 8.153, "c": 5.9}, "sites": [["Sc", "3f", 0.2444, 0, 0], ["Sc", "3g", 0.759, 0, 0.5], ["Sc", "4h", "1/3", "2/3", 0.237], ["Si", "3f", 0.6129, 0, 0], ["Sb", "3g", 0.3952, 0, 0.5]], "relaxed_in": "r²SCAN", "starting_structure": "a calculated one, made by putting other elements into a structure from the Materials Project or the Crystallography Open Database and relaxing it with the learned potential PET-OMat"}, "values": {"sites": {"Sc1": {"Vzz_1e21_V_per_m2": -3.35, "asymmetry": 0.78, "isotope": "45Sc", "quadrupole_coupling_size_MHz": 17.8, "highest_NQR_line_MHz": 3.57}, "Sc2": {"Vzz_1e21_V_per_m2": -1.51, "asymmetry": 0.84, "isotope": "45Sc", "quadrupole_coupling_size_MHz": 8.03, "highest_NQR_line_MHz": 1.59}, "Sc3": {"Vzz_1e21_V_per_m2": 0.6, "asymmetry": 0.0, "isotope": "45Sc", "quadrupole_coupling_size_MHz": 3.2, "highest_NQR_line_MHz": 0.687}, "Si": {"Vzz_1e21_V_per_m2": 2.84, "asymmetry": 0.31}, "Sb": {"Vzz_1e21_V_per_m2": 11.1, "asymmetry": 0.1, "Vzz_axis": "along c", "isotope": "121Sb", "quadrupole_coupling_size_MHz": 146, "highest_NQR_line_MHz": 43.7}}}, "ground_state": {"method": "r²SCAN", "program": "dft", "energy_above_hull_meV_per_atom": 24, "magnetic_order": "none"}, "notes_on_the_results": {"notes": ["By Löwdin's projections, Sb's p orbital along the axis of Vzz holds 1.28 electrons, and the two across it 1.36 each on average. These counts move charge from anions to cations, so they compare only between sites with like neighbours, and to about 0.03 electron. In our tests an imbalance of under 0.2 electron followed the gradient poorly.", "At Sc1, Sc2, Sc3 and Si, a coarser mesh of k-points may change the gradient by up to a quarter, or by 0.04 × 10²¹ V/m² where it is small.", "Where the asymmetry is near 1, Vzz's sign and axis say little."]}, "run_times": {"this_property": ["r²SCAN single point with electric field gradients (16 atoms, 704 k-points): 22 s on 16 vCPUs (AMD EPYC).", "r²SCAN single point with electric field gradients (16 atoms, 324 k-points): 42 s on 4 vCPUs (Intel Xeon).", "r²SCAN single point (16 atoms, 324 k-points): 48 s on 4 vCPUs (Intel Xeon).", "Together these used 12 vCPU-minutes."]}}